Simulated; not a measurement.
{"formula": "Nb2MoCu", "space_group": "P4/mmm", "property": "plasma frequency and Fermi velocity", "method": {"name": "r²SCAN", "program": "The DFT code and BoltzTraP2 26.3.1", "known_error": "In our tests on 28 metals, its plasma frequencies missed the measured ones by 13% in the median and were mostly too high, most of all in the magnets Fe and FeSn, at 1.7 and 2.6 times the measured."}, "notes": ["BoltzTraP2 interpolated the bands from 720 irreducible k-points. The sums over the Fermi surface are at 300 K, without spin–orbit coupling. The plasma frequency is Drude's, unscreened. All electrons are taken to have one mean free path λ, which isn't calculated. Correlations that make electrons heavier are left out."], "structure": {"cell": {"a": 3.258, "c": 5.982}, "sites": [["Nb", "2g", 0, 0, 0.252], ["Mo", "1c", 0.5, 0.5, 0], ["Cu", "1d", 0.5, 0.5, 0.5]], "relaxed_in": "r²SCAN", "starting_structure": "a calculated one from the Alexandria database"}, "values": {"plasma_frequency_eV": 5.19, "rms_fermi_velocity_1e5_m_per_s": 4.2, "resistivity_times_mean_free_path_1e-16_ohm_m2": 8.87, "lowest_plasma_frequency_eV": 5.0, "highest_plasma_frequency_eV": 5.55, "resistivity_times_mean_free_path_along_best_axis_1e-16_ohm_m2": 7.55, "resistivity_times_mean_free_path_along_worst_axis_1e-16_ohm_m2": 9.72}, "ground_state": {"method": "r²SCAN", "program": "dft", "energy_above_hull_meV_per_atom": 88, "magnetic_order": "none"}, "notes_on_the_results": {"notes": ["The plasma frequency is 5.00 eV in the ab plane and 5.55 along c, with a root mean square of 5.19. On their own k-mesh, these sums have 0.93 states per eV and atom at the Fermi level.", "The resistivity times λ is 9.72 × 10⁻¹⁶ Ω m² in the ab plane and 7.55 along c, with a harmonic mean of 8.87."]}, "run_times": {"this_property": ["r²SCAN single point with band energies, 5 runs (4 atoms, 720 k-points): from 8 s (bands at 288 k-points) to 14 s (bands at 320 k-points) on 4 vCPUs, summing to 56 s.", "BoltzTraP2, band interpolation and Boltzmann transport, 3 runs (4 atoms, 6 bands): from 10 s (126 irreducible k-points) to 14 s (720 irreducible k-points) on 4 vCPUs (AMD EPYC), summing to 36 s.", "Together these used 6.1 vCPU-minutes."]}}